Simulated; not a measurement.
{"fragment": "CC(O)CHC(C)O", "formula": "C5HO2", "covered_by": "O*, 6 in the cell, or 5.6 a nm²", "face": "Rh(211)", "about": "Part of a network of reactions for the thermal atomic layer deposition of Rh on itself. The slab was cut from the crystal at rev-vdW-DF2's lattice (a = 3.811 Å), and is 8.4 Å thick, with its lowest 50% of atoms held. It has (111) terraces three atoms wide, between (100) steps. In rev-vdW-DF2's tests of this slab with Cl, CO and an adatom, a finer k-mesh than the energies' moved an energy of adsorption by up to 0.02 eV (1.3%), a wider cell (where the site was the same) by 0.006 eV (0.4%), and more held layers by 0.03 eV (1.7%), where the percentages are of those energies' mean size. The clean slab has no moment in rev-vdW-DF2, but r²SCAN+rVV10 has a magnetic state that is 2 meV an atom lower, which isn't used.", "method": "Plane-wave PAW DFT in our DFT code. rev-vdW-DF2 made the structures and vibrations, from starts that learned potentials proposed, and r²SCAN+rVV10, optB88-vdW and RPBE are single points on those structures. optB88-vdW is close kin to rev-vdW-DF2, so their agreement shows little. RPBE has no dispersion, so it binds large fragments too weakly, to the slab and to each other. A star marks what is adsorbed. Energies are electronic, with no zero-point energy unless they say so. PET-MAD ran with D3 dispersion. The slab is Rh72, with its lowest 36 atoms held, in a cell of 1.07 nm² by 25 Å, with a dipole correction. Its k-mesh is 2×2 shifted for structures and 3×3 for energies, which are extrapolated from a Gaussian smearing of 0.2 eV. Each energy had a search for lower electronic states. rev-vdW-DF2's also tested for a magnet, and the other methods have spin only where it found one. In a bond or a structure the slab's atoms are marked (s) and the layer's (l), and z is from the slab's highest atom under the layer alone. Atoms count as bonded within 1.22 times the sum of their covalent radii plus 0.1 Å, and hollows of different stacking aren't told apart. Wavenumbers are with the slab held still, so by the reduced mass the stretch of a bond to one of its atoms is too low, by up to about half where that atom is much the lighter. The layer is held still too, so the stretch of a heavy atom's bond to one of its light atoms can be several times too low. The layer's copies are spectators, and whatever the equation names is added to them. Every structure has that same count, which stay whole on the slab but are arranged anew, and its energy is taken against the layer alone, as its own search arranged it, which needn't be the lowest way. What is added can squeeze the spectators into the rest of a small cell, which can cost more than on a wide face at this coverage. Only a metal atom that is added, bare or in a complex, may bond to spectators, and not if one of its ligands is their like. Any other bond to one counts as another species, and so as another step. Whether such a layer would form, or last at a process's temperature, isn't tested here.", "the_layer_alone_in_rev-vdW-DF2": {"copies_by_their_bonds": {"O to 3 Rh": 6}}, "known_errors": ["Against 9 binding energies of H, O and small molecules on Ru, Rh and Ir, derived from measurements, the mean absolute error was 0.33 eV (29% of the mean size) in rev-vdW-DF2, 0.49 (43%) in r²SCAN+rVV10, 0.33 (29%) in optB88-vdW and 0.29 (25%) in RPBE. In rev-vdW-DF2, all of them were too strong. RPBE's error is mostly that of NH₃ and two alkanes, which it binds too weakly or not at all. In rev-vdW-DF2, 7 differences between them of over 0.2 eV (0.61 on average) were 25% off, and 100% had the right sign. So rev-vdW-DF2 missed our pass mark (0.2 eV and 25%, with differences under 50% off and 85% right in sign). Trends between faces are barely tested. No measured case had a halogen, a precursor or a large ligand, or was on Mo or a compound.", "That check is of clean faces. Among spectators only two values were checked, water's binding among O on Ru and CO's barrier to burning among O on Rh (with 0.44 of a layer, against the measured 0.5), and the mean absolute error was 0.18 eV (20% of the mean size) in rev-vdW-DF2, 0.33 (37%) in r²SCAN+rVV10, 0.18 (21%) in optB88-vdW and 0.27 (30%) in RPBE. These are too few for a pass.", "A lower arrangement may exist. A fragment that is no step's reactant has seldom had such a start.", "Of 161 random states and tops on covered faces, a search twice as long from another seed found one lower by over 0.1 eV for 29 (18%), by 1.12 eV at most, and only a higher one for 25. It found one for 1 of the 2 that had none.", "In 14 random cases with no spin in the narrower cells, VASP's r²SCAN+rVV10 gave the saddles' heights over their two ends within 0.008 eV of this program's on average (1.0% of their mean size), and 0.04 eV at worst."], "search": "The learned potential PET-MAD relaxed 68 starts, and then 32 changes to the lowest. Some were set aside, as it broke up (11 starts); it bonded to a spectator (9 starts); a spectator rose out of contact with the slab (1 start). Another learned potential relaxed the lowest again. DFT relaxed 5 of the proposed structures.", "reaction": "5 CH4(g) + 2 H2O(g) → CC(O)CHC(C)O* + 11.5 H2(g)", "its_energy_eV": {"covered": {"rev-vdW-DF2": 7.3, "r²SCAN+rVV10": 7.97, "optB88-vdW": 7.43, "RPBE": 9.59, "range": "2.29 eV, 28% of their mean size (0.67 eV without RPBE)", "signs": "agree"}, "clean": {"rev-vdW-DF2": 5.77, "r²SCAN+rVV10": 6.28, "optB88-vdW": 5.89, "RPBE": 8.2}}, "rise_from_the_clean_face_eV": {"rev-vdW-DF2": 1.53, "r²SCAN+rVV10": 1.68, "optB88-vdW": 1.54, "RPBE": 1.4, "range": "0.28 eV, 18% of their mean size (0.15 eV without RPBE)", "signs": "agree"}, "in_rev-vdW-DF2": {"bonded": "C to 4 Rh; C to 1 Rh; C to 2 Rh; C to 3 Rh; O to 1 Rh", "bonded_on_the_clean_face": "C to 3 Rh (×2); C to 2 Rh (×2); O to 1 Rh (×2); C to 1 Rh", "bonds_to_the_slab_Å": {"C1–Rh(s)": [2.04, 2.06, 2.1, 2.16], "C4–Rh(s)": [2.2], "C6–Rh(s)": [2.42, 2.47], "C7–Rh(s)": [1.96, 1.99, 1.99], "O8–Rh(s)": [2.07]}, "own_bonds_Å": {"C1–C2": 1.51, "C2–O3": 1.22, "C2–C4": 1.5, "C4–H5": 1.09, "C4–C6": 1.44, "C6–C7": 1.48, "C6–O8": 1.3}, "bader_charge_e": -1.05, "bader_charges_e": {"C1": -0.44, "C2": 1.03, "O3": -1.06, "C4": -0.1, "H5": 0.11, "C6": 0.69, "C7": -0.3, "O8": -0.98}, "work_function_eV": {"the_layer_alone": 5.67, "with_it": 6.02}, "wavenumbers_cm-1": "87 131 199 257 295 333 346 419 454 461 528 594 609 627 701 852 891 956 1071 1189 1227 1335 1659 3065", "to_the_nearest_spectators_Å": ["C7–O(l) 2.87", "O8–O(l) 3.02", "C4–O(l) 3.42"], "structure_Å": "C1 0.00 0.00 -0.06; C2 0.05 0.44 1.38; O3 1.00 0.39 2.14; C4 -1.38 0.72 1.76; H5 -1.71 0.42 2.76; C6 -2.13 1.76 1.11; C7 -1.67 2.38 -0.15; O8 -3.28 2.17 1.59; Rh(s) -0.76 1.28 -1.54; Rh(s) 1.35 -0.34 -1.59; Rh(s) -2.13 -0.39 0.01; Rh(s) 0.05 -2.04 -0.12; Rh(s) -4.29 1.36 -0.03; Rh(s) -2.86 3.01 -1.58; Rh(s) -0.45 3.85 -0.72; O(l) 0.95 3.22 0.65; O(l) -6.08 1.33 0.85; O(l) -3.42 -1.78 0.64"}, "run_times": ["a search for a fragment's layers with the learned potential PET-MAD (97 atoms): 5,657 s on 16 vCPUs (AMD EPYC).", "anneals by molecular dynamics, and relaxations with a learned potential, and not DFT (78 atoms): 107 s on one shared H100.", "relaxations with a learned potential, and not DFT, 2 runs (78 to 86 atoms): 2 s each on one shared H100.", "rev-vdW-DF2 relaxation of a slab in our DFT code, 10 runs (78 to 86 atoms): 48 to 241 s each on 16 vCPUs (AMD EPYC, Intel Xeon).", "rev-vdW-DF2 single point on a slab in our DFT code, with a search for lower electronic states, 3 runs (78 to 86 atoms): 56 to 701 s each on 16 vCPUs (AMD EPYC, Intel Xeon).", "a search for a fragment's poses with the learned potential PET-MAD (80 atoms): 819 s on 16 vCPUs (AMD EPYC).", "a search for a fragment's poses among spectators with the learned potential PET-MAD (86 atoms): 357 s on 16 vCPUs (AMD EPYC).", "r²SCAN+rVV10 single point on a slab in our DFT code, with a search for lower electronic states, 2 runs (78 to 86 atoms): 241 to 267 s each on 16 vCPUs (AMD EPYC, Intel Xeon).", "optB88-vdW single point on a slab in our DFT code, with a search for lower electronic states, 2 runs (78 to 86 atoms): 75 to 94 s each on 16 vCPUs (AMD EPYC).", "RPBE single point on a slab in our DFT code, with a search for lower electronic states, 2 runs (78 to 86 atoms): 69 to 94 s each on 16 vCPUs (AMD EPYC, Intel Xeon).", "rev-vdW-DF2 force constants of an adsorbate by finite differences in our DFT code, 2 runs (86 atoms): 535 to 828 s each on 16 vCPUs (AMD EPYC, Intel Xeon)."]}